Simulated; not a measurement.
{"formula": "Ba2MnV2O8(OH)", "space_group": "P2_1/m", "property": "surface energy and band edges", "of": {"face": "(0 0 1)", "termination": "2 O, with Ba at 0.33 Å beneath it as cut"}, "method": {"name": "r²SCAN+U (U = 1.7 eV on Mn and 1 eV on V) on a slab", "program": "dft", "known_error": "Magnets with a gap are untested, and on ten faces of other crystals ionisation energies were on average 0.8 eV too low in r²SCAN and 0.4 eV off in HSE06, and up to 1.7 and 1.1 too low. No slab in those tests had a U."}, "notes": ["The slab was started in the crystal's magnetic order, and no other was tried at the face.", "The moments are sizes, for each element's outermost atoms, however deep those lie. Each is within a sphere whose radius is about 0.4 of its atom's shortest bond, so a change in that bond at the face changes the value by that alone.", "The cut breaks 24.5 Ba–O (2.74 to 3.07 Å) bonds per nm², for the two new faces together.", "In the slab's middle, the orbitals that have a U started from the crystal's own filling. Near its faces they went on from a thinner slab's, which had started from that too. The free atoms were slightly shaken. The outer ions' other fillings weren't searched, and one may lie lower.", "The slab is bare and stoichiometric. A learned potential (PET-OMat) chose its cut and starting positions, from which r²SCAN+U relaxed it, with its middle held. A reconstruction may have been missed.", "The remaining notes are on the crystal's structure and ground state.", "In our tests on oxides, the gap in r²SCAN with a U missed measured ones by 0.5 eV on average, and was about as often too wide as too narrow.", "r²SCAN+U can choose the wrong magnetic order, or give one to a crystal that really has none."], "caution": "The crystal's structure or ground state is in some doubt; see the notes after the results.", "values": {"surface_energy_J_per_m2": 0.67, "ionisation_energy_eV": 5.32, "electron_affinity_eV": 4.33, "gap_at_face_eV": 1.0, "tensile_surface_stress_averaged_over_directions_N_per_m": 0.7, "outer_atoms_move_out_from_slab_middle_A": {"O": {"least": -0.3, "greatest": 0.12}}, "moment_within_spheres_of_topmost_atoms_μB": {"Mn": 3.33}, "their_moment_within_spheres_in_the_crystal_μB": {"Mn": 3.35}}, "structure": {"cell": {"a": 7.884, "b": 6.213, "c": 9.057, "beta": 112.2}, "sites": [["Ba", "2e", 0.2661, 0.25, 0.7584], ["Ba", "2e", 0.6764, 0.25, 0.5895], ["Mn", "2a", 0, 0, 0], ["V", "2e", 0.0489, 0.25, 0.3311], ["V", "2e", 0.4487, 0.25, 0.1736], ["O", "2e", 0.2142, 0.25, 0.0504], ["O", "2e", 0.2686, 0.25, 0.4528], ["O", "2e", 0.5699, 0.25, 0.054], ["O", "2e", 0.8368, 0.25, 0.9389], ["O", "2e", 0.9273, 0.25, 0.4469], ["O", "4f", 0.0059, 0.0132, 0.2145], ["O", "4f", 0.4947, 0.5307, 0.7048], ["H", "2e", 0.7422, 0.25, 0.9877]], "relaxed_in": "r²SCAN+U (U = 1.7 eV on Mn and 1 eV on V)", "starting_structure": "a measured one from the Crystallography Open Database", "slab": {"atoms": 90, "thickness_A": 25.2, "surface_cell": {"a": 6.21, "b": 7.88, "gamma": 90.0}}}, "ground_state": {"method": "r²SCAN+U", "program": "dft", "energy_above_hull_meV_per_atom": 0, "magnetic_order": "ferromagnetic", "kind_of_order_is_decided_in_this_method": false}, "notes_on_the_results": {"notes": ["A calculation of the band edges in HSE06 failed.", "The remaining notes are on the crystal's structure and ground state.", "The magnetic order is undecided, since the lowest states are too close to rank with confidence."]}, "run_times": {"this_property": ["The learned potential PET-OMat, first guess at the structure, which DFT may not use (30 atoms): 11 s on 4 vCPUs (AMD EPYC).", "The learned potential PET-OMat, screening and relaxations of candidate slabs, 4 runs: from 4.6 min (at most 96 atoms, 1 face) to 13 min (at most 96 atoms, 12 faces) on 16 vCPUs (AMD EPYC), summing to 29 min.", "r²SCAN+U relaxation in a fixed cell, 11 runs (spin-polarised): from 94 s (30 atoms, 100 k-points, 6 steps) to 5.5 min (90 atoms, 12 k-points, cell with vacuum, 14 steps) on 16 vCPUs, summing to 38 min.", "r²SCAN+U single point, 14 runs (spin-polarised): from 18 s (30 atoms, 100 k-points) to 3.8 min (90 atoms, 20 k-points, cell with vacuum) on 16 vCPUs, summing to 24 min.", "r²SCAN+U single point with band energies, 6 runs (spin-polarised): from 10 s (30 atoms, 24 k-points, bands at 1 k-point) to 13 min (90 atoms, 15 k-points, bands at 17 k-points, cell with vacuum) on 16 vCPUs, summing to 33 min.", "HSE06 single point with band energies (30 atoms, 24 k-points, bands at 1 k-point, spin-polarised): 42 s on 16 vCPUs (AMD EPYC).", "HSE06 single point, unfinished, 3 runs (60 atoms, spin-polarised, cell with vacuum): from 6.7 h to 10 h (both of those: 6 k-points) on 16 vCPUs, summing to 27 h.", "Together these used 460 vCPU-hours.", "These runs were for 4 cuts of its faces together."]}}